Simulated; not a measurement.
{"formula": "Ni", "space_group": "Fm-3m", "property": "sound speeds, the Debye temperature, and rough estimates of the thermal conductivity", "method": {"name": "Christoffel's equation for sound, starting from the crystal as relaxed in PBE+D3", "program": "dft", "run_in": "PBE+D3", "by_quantity": ["Debye temperature, longitudinal speed of sound, transverse speed of sound: PBE+D3, from the elastic constants"], "in_general": "The elastic constants, from strained cells in the ground state's own method, give the speeds and the Debye temperature. Cahill's model gives the conductivity of a glass, and Slack's formula a rough one for the crystal, with no scattering calculated and the anharmonicity guessed from Poisson's ratio. In our test on 51 measured crystals, with r²SCAN's elastic constants, Slack's was typically off by a factor of 2.6, either way. The ground state's own program gives the stresses. Our own scripts fit the elastic constants to them, and apply the published formulas."}, "values": {"longitudinal_sound_speed_of_a_polycrystal_in_km/s": 6.25, "shear_sound_speed_of_a_polycrystal_in_km/s": 3.4, "Debye_mean_of_the_sound_speeds_in_km/s": 3.75, "highest_sound_speed_in_any_direction_in_km/s": 6.71, "lowest_sound_speed_in_any_direction_in_km/s": 2.66, "acoustic_impedance_of_a_polycrystal_in_MRayl": 57.9, "Debye_temperature_from_the_elastic_constants_in_K": 509, "least_lattice_thermal_conductivity_at_300_K_by_Cahill's_model_in_W/(m_K)": 1.25, "lattice_thermal_conductivity_at_300_K_by_Slack's_formula_in_W/(m_K)": null}, "structure": {"cell": {"a": 3.478}, "sites": [["Ni", "4a", 0, 0, 0]], "relaxed_in": "PBE+D3", "starting_structure": "a measured one from the Crystallography Open Database"}, "notes_on_the_results": {"notes": ["Sound, from the elastic constants by the DFT code's PBE+D3: in a polycrystal 6.25 km/s lengthwise and 3.40 in shear, from a bulk modulus of 219 GPa, a shear modulus of 107 GPa and a density of 9.27 g/cm³. Its acoustic impedance is 57.9 MRayl.", "The three waves' speeds in km/s are 5.75, 4.00 and 4.00 along a. Over all directions they range from 2.66 to 6.71.", "Debye temperature: 509 K, from a mean speed of 3.75 km/s, which is over the single crystal's directions and weights the slowest waves most.", "Cahill's model gives 1.25 W/(m K) at 300 K for the conductivity that its lattice would have as a glass, which is roughly the least that it could have.", "In PBE+D3 it is a metal, whose electrons carry and scatter heat, so Slack's estimate is left out."]}, "run_times": {"this_calculation": ["PBE+D3 relaxation in a fixed cell for the elastic constants, 2 runs (1 atom, 33×33×33 k-mesh, spin-polarised, 1 step): 23 to 24 s each on 16 vCPUs (AMD EPYC).", "PBE+D3 relaxation in a fixed cell for the elastic constants (1 atom, 33×33×33 k-mesh, spin-polarised, 1 step): 6 s on 4 vCPUs (AMD EPYC).", "Together these used 13 vCPU-minutes."]}}